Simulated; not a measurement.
{"formula": "Ni2TiAl", "space_group": "Fm-3m", "property": "relaxed structure and ground state", "method": {"name": "HSEsol", "program": "dft", "in_general": "The crystal is relaxed with density functional theory in a plane-wave PAW code, using HSEsol, a hybrid of PBEsol with a quarter of exact exchange at short range, with spin. DFT starts from a learned potential's guess (PET-MAD or PET-OMat) where that lies near the starting structure, and from the starting structure too where the guess goes far. A few collinear magnetic orders are tried wherever a moment survives, and the relaxation keeps the starting symmetry unless such an order lowers it. All this is at 0 K, for perfectly ordered crystals, without zero-point energy, spin–orbit coupling, a Hubbard U or long-range dispersion forces. Here r²SCAN relaxes each crystal first and searches its magnetic orders. HSEsol then relaxes it again on a coarser k-mesh, and its energy is corrected to the usual mesh by the change that r²SCAN shows between the two. In HSE06, where we tested it, that leaves an error of about 2 meV per atom in an insulator, and up to 20 in a metal. Where both functionals give a crystal no moments and a gap of over 0.15 eV, and r²SCAN shows that the coarser mesh displaces its structure, that is corrected in the same way.", "caveats": ["Elemental Ni's magnetic order and energy are in doubt, since its d orbitals have several states. In our tests in HSE06, a ferromagnet of lower symmetry lay 0.05 eV per atom below the cubic one that was compared.", "HSEsol keeps HSE06's screening length, which HSE06's authors chose partly by its agreement with 13 solids' measured band gaps."]}, "notes": ["HSEsol began from r²SCAN's result, and ran on a coarser k-mesh. Its energy is corrected to the usual mesh by the change that r²SCAN shows between the two, which in a metal leaves it uncertain by 5 to 20 meV per atom.", "Elemental Ni's magnetic order and energy are in doubt, since its d orbitals have several states. In our tests in HSE06, a ferromagnet of lower symmetry lay 0.05 eV per atom below the cubic one that was compared."], "values": {"volume_Å3_per_atom": 12.16, "density_g_per_cm3": 6.56, "formation_energy_eV_per_atom": -0.664, "band_gap_eV": 0.0, "magnetic_order": "ferromagnetic", "net_spin_moment_μB_per_formula_unit": 0.61, "largest_atomic_spin_moment_μB": 0.2}, "structure": {"cell": {"a": 5.795}, "sites": [["Ni", "8c", 0.25, 0.25, 0.25], ["Ti", "4a", 0, 0, 0], ["Al", "4b", 0.5, 0.5, 0.5]], "relaxed_in": "HSEsol", "starting_structure": "a calculated one from the Materials Project", "before_relaxation": {"space_group": "Fm-3m", "cell": {"a": 5.845}, "sites": [["Ni", "8c", 0.25, 0.25, 0.25], ["Ti", "4a", 0, 0, 0], ["Al", "4b", 0.5, 0.5, 0.5]]}}, "notes_on_the_results": {"notes": ["Relaxed Ni₂TiAl: space group Fm-3m, 4 atoms in the primitive cell, 12.16 Å³ per atom, 6.56 g/cm³", "Neighbours: Ni has 4 Ti at 2.51 Å, 4 Al at 2.51 Å and 6 Ni at 2.90 Å. Ti has 8 Ni at 2.51 Å and 6 Al at 2.90 Å. Al has 8 Ni at 2.51 Å and 6 Ti at 2.90 Å.", "Formation energy: −0.664 eV per atom, from ferromagnetic fcc Ni (space group Fm-3m), ω-Ti (space group P6/mmm, ferrimagnetic in the lowest state that our search found in HSEsol, unlike the real metal; HSEsol puts this form 27 meV per atom lower than hcp Ti) and fcc Al (space group Fm-3m).", "Magnetism: ferromagnetic, with a net moment of 0.61 μB per formula unit (μ₀M = 0.146 T). The moments within atomic spheres, whose radii are about 0.4 of each atom's shortest bond and so grow with it, are Ni 0.20, Ti 0.16 μB. r²SCAN gives smaller moments or none. These came from a start with parallel high spins in HSEsol, which ended 7 meV per atom below its run from r²SCAN's state, before any atom moved. Opposed spins of that size weren't tried, so they may lie lower.", "r²SCAN had relaxed the crystal to 12.49 Å³ per atom.", "Band gap (HSEsol): none, so it is a metal."]}, "run_times": {"this_calculation": ["r²SCAN single point, 22 runs: from 3 s (4 atoms, 9×9×9 k-mesh, spin-polarised, light settings) to 22 s (8 atoms, 2,048 k-points, spin-polarised) on 4 vCPUs, summing to 3.2 min.", "r²SCAN single point (8 atoms, 432 k-points, spin-polarised, light settings): 8 s on 16 vCPUs (Intel Xeon).", "r²SCAN relaxation, 3 runs (4 atoms, 5 steps): from 10 s (9×9×9 k-mesh, spin-polarised) to 12 s (16×16×16 k-mesh) on 4 vCPUs (Intel Xeon), summing to 34 s.", "HSEsol single point, 3 runs (4 atoms, 432 k-points): from 20 s to 1.9 min (spin-polarised) on 16 vCPUs (AMD EPYC), summing to 2.7 min.", "HSEsol relaxation, 2 runs (4 atoms, 432 k-points, 4 steps): 62 s and 4.0 min (spin-polarised) on 16 vCPUs (Intel Xeon).", "Together these used 2.4 vCPU-hours."]}}